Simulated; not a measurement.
{"series": "dissociative adsorption, as the site changes (reaction: GeH₃CH₃(g) → GeH₂CH₃* + H*; crystal: Si; face: (001)-2×1; cover of the other sites: H)", "what_changes": "the site", "about": "These values are gathered from the members' own records, and the series may have further members that aren't given here. A pair of members is compared in the methods that have both. The methods disagree on it if two put it in opposite orders, each by more than any stated margin, and it's otherwise too close to tell if one is within that margin. Signs are counted likewise. A percentage is null where the mean size is within the margin. Agreement between methods doesn't show that they're right.", "quantities": [{"quantity": "the barrier from the lowest earlier minimum on the surface to the saddle, in eV", "methods_and_checks": [{"for": ["at neighbouring atoms of two dimers in one row (bare Si and bare Si)"], "about": "Plane-wave PAW DFT on slabs in the DFT code, with no zero-point terms. A learned potential proposed the structures, r²SCAN+rVV10 converged them, and any other method is a single point on those. This sort of step missed our check against measurements. Against 3 measured activation energies of hydrides' and HCl's sticking on Si(001) and Ge(001), with zero-point terms added and the lowest of our mechanisms for each, r²SCAN+rVV10 was off by 0.33 eV on average (98% of their mean size), and too low in each. On the same structures the error was 0.26 eV (77%) in HSE06-D3(BJ), 0.21 eV (62%) in rev-vdW-DF2, 0.19 eV (57%) in RPBE. An apparent activation energy of sticking is only a rough measure of the saddle's energy from the gas. RPBE has no dispersion term, so can put a state that dispersion binds, as it does a large adsorbed molecule, far too high. The methods' agreement is therefore also counted without it."}, {"for": ["at the two atoms of one dimer (bare Si and bare Si)"], "about": "Plane-wave PAW DFT on slabs in the DFT code, with no zero-point terms. A learned potential proposed the structures, r²SCAN+rVV10 converged them, and any other method is a single point on those. This sort of step missed our check against measurements. Against 3 measured activation energies of hydrides' and HCl's sticking on Si(001) and Ge(001), with zero-point terms added and the lowest of our mechanisms for each, r²SCAN+rVV10 was off by 0.33 eV on average (98% of their mean size), and too low in each. On the same structures the error was 0.26 eV (77%) in HSE06-D3(BJ), 0.21 eV (62%) in rev-vdW-DF2, 0.19 eV (57%) in RPBE. An apparent activation energy of sticking is only a rough measure of the saddle's energy from the gas. RPBE has no dispersion term, so can put a state that dispersion binds, as it does a large adsorbed molecule, far too high. The methods' agreement is therefore also counted without it. A value “on a cluster” is a hybrid's on the slab, corrected to the named method on a cluster that is cut from it, and so isn't independent of that hybrid's."}], "members": [{"member": "at neighbouring atoms of two dimers in one row (bare Si and bare Si)", "r²SCAN+rVV10": 0.07, "HSE06-D3(BJ)": 0.11, "rev-vdW-DF2": 0.07, "RPBE": 0.03}, {"member": "at the two atoms of one dimer (bare Si and bare Si)", "r²SCAN+rVV10": 0.29, "CCSD(T) on a cluster": 0.38, "HSE06-D3(BJ)": 0.28, "rev-vdW-DF2": 0.32, "RPBE": 0.34, "ωB97M-V on a cluster": 0.38}], "agreement": {"margin": 0.03, "all methods but RPBE and CCSD(T) on a cluster and ωB97M-V on a cluster": {"on_each_member's_sign": {"agree": 2, "disagree": 0}, "on_each_pair's_order": {"agree": 1, "disagree": 0}}, "all methods": {"on_each_member's_sign": {"agree": 1, "disagree": 0, "too_close_to_tell": 1}, "on_each_pair's_order": {"agree": 1, "disagree": 0}}, "HSE06-D3(BJ) against r²SCAN+rVV10": {"on_each_member's_sign": {"agree": 2, "disagree": 0}, "on_each_pair's_order": {"agree": 1, "disagree": 0}, "mean_difference": 0.015, "mean_absolute_difference_as_percent_of_the_mean_size": 13.9, "mean_absolute_difference_in_changes_between_members_as_percent_of_their_mean_size": 22.7}, "rev-vdW-DF2 against r²SCAN+rVV10": {"on_each_member's_sign": {"agree": 2, "disagree": 0}, "on_each_pair's_order": {"agree": 1, "disagree": 0}, "mean_difference": 0.015, "mean_absolute_difference_as_percent_of_the_mean_size": 8.3, "mean_absolute_difference_in_changes_between_members_as_percent_of_their_mean_size": 13.6}, "RPBE against r²SCAN+rVV10": {"on_each_member's_sign": {"agree": 1, "disagree": 0, "too_close_to_tell": 1}, "on_each_pair's_order": {"agree": 1, "disagree": 0}, "mean_difference": 0.005, "mean_absolute_difference_as_percent_of_the_mean_size": 25.0, "mean_absolute_difference_in_changes_between_members_as_percent_of_their_mean_size": 40.9}}}, {"quantity": "the largest rise on the whole way from the reactants to the products, any desorption included, in eV", "methods_and_checks": [{"for": ["at neighbouring atoms of two dimers in one row (bare Si and bare Si)"], "about": "Plane-wave PAW DFT on slabs in the DFT code, with no zero-point terms. A learned potential proposed the structures, r²SCAN+rVV10 converged them, and any other method is a single point on those. This sort of step missed our check against measurements. Against 3 measured activation energies of hydrides' and HCl's sticking on Si(001) and Ge(001), with zero-point terms added and the lowest of our mechanisms for each, r²SCAN+rVV10 was off by 0.33 eV on average (98% of their mean size), and too low in each. On the same structures the error was 0.26 eV (77%) in HSE06-D3(BJ), 0.21 eV (62%) in rev-vdW-DF2, 0.19 eV (57%) in RPBE. An apparent activation energy of sticking is only a rough measure of the saddle's energy from the gas. RPBE has no dispersion term, so can put a state that dispersion binds, as it does a large adsorbed molecule, far too high. The methods' agreement is therefore also counted without it."}, {"for": ["at the two atoms of one dimer (bare Si and bare Si)"], "about": "Plane-wave PAW DFT on slabs in the DFT code, with no zero-point terms. A learned potential proposed the structures, r²SCAN+rVV10 converged them, and any other method is a single point on those. This sort of step missed our check against measurements. Against 3 measured activation energies of hydrides' and HCl's sticking on Si(001) and Ge(001), with zero-point terms added and the lowest of our mechanisms for each, r²SCAN+rVV10 was off by 0.33 eV on average (98% of their mean size), and too low in each. On the same structures the error was 0.26 eV (77%) in HSE06-D3(BJ), 0.21 eV (62%) in rev-vdW-DF2, 0.19 eV (57%) in RPBE. An apparent activation energy of sticking is only a rough measure of the saddle's energy from the gas. RPBE has no dispersion term, so can put a state that dispersion binds, as it does a large adsorbed molecule, far too high. The methods' agreement is therefore also counted without it. A value “on a cluster” is a hybrid's on the slab, corrected to the named method on a cluster that is cut from it, and so isn't independent of that hybrid's."}], "members": [{"member": "at neighbouring atoms of two dimers in one row (bare Si and bare Si)", "r²SCAN+rVV10": 0.07, "HSE06-D3(BJ)": 0.11, "rev-vdW-DF2": 0.07, "RPBE": 0.03}, {"member": "at the two atoms of one dimer (bare Si and bare Si)", "r²SCAN+rVV10": 0.29, "CCSD(T) on a cluster": 0.38, "HSE06-D3(BJ)": 0.28, "rev-vdW-DF2": 0.32, "RPBE": 0.34, "ωB97M-V on a cluster": 0.38}], "agreement": {"margin": 0.03, "all methods but RPBE and CCSD(T) on a cluster and ωB97M-V on a cluster": {"on_each_member's_sign": {"agree": 2, "disagree": 0}, "on_each_pair's_order": {"agree": 1, "disagree": 0}}, "all methods": {"on_each_member's_sign": {"agree": 1, "disagree": 0, "too_close_to_tell": 1}, "on_each_pair's_order": {"agree": 1, "disagree": 0}}, "HSE06-D3(BJ) against r²SCAN+rVV10": {"on_each_member's_sign": {"agree": 2, "disagree": 0}, "on_each_pair's_order": {"agree": 1, "disagree": 0}, "mean_difference": 0.015, "mean_absolute_difference_as_percent_of_the_mean_size": 13.9, "mean_absolute_difference_in_changes_between_members_as_percent_of_their_mean_size": 22.7}, "rev-vdW-DF2 against r²SCAN+rVV10": {"on_each_member's_sign": {"agree": 2, "disagree": 0}, "on_each_pair's_order": {"agree": 1, "disagree": 0}, "mean_difference": 0.015, "mean_absolute_difference_as_percent_of_the_mean_size": 8.3, "mean_absolute_difference_in_changes_between_members_as_percent_of_their_mean_size": 13.6}, "RPBE against r²SCAN+rVV10": {"on_each_member's_sign": {"agree": 1, "disagree": 0, "too_close_to_tell": 1}, "on_each_pair's_order": {"agree": 1, "disagree": 0}, "mean_difference": 0.005, "mean_absolute_difference_as_percent_of_the_mean_size": 25.0, "mean_absolute_difference_in_changes_between_members_as_percent_of_their_mean_size": 40.9}}}, {"quantity": "the saddle's energy from the gas, in eV", "methods_and_checks": [{"for": ["at neighbouring atoms of two dimers in one row (bare Si and bare Si)"], "about": "Plane-wave PAW DFT on slabs in the DFT code, with no zero-point terms. A learned potential proposed the structures, r²SCAN+rVV10 converged them, and any other method is a single point on those. This sort of step missed our check against measurements. Against 3 measured activation energies of hydrides' and HCl's sticking on Si(001) and Ge(001), with zero-point terms added and the lowest of our mechanisms for each, r²SCAN+rVV10 was off by 0.33 eV on average (98% of their mean size), and too low in each. On the same structures the error was 0.26 eV (77%) in HSE06-D3(BJ), 0.21 eV (62%) in rev-vdW-DF2, 0.19 eV (57%) in RPBE. An apparent activation energy of sticking is only a rough measure of the saddle's energy from the gas. RPBE has no dispersion term, so can put a state that dispersion binds, as it does a large adsorbed molecule, far too high. The methods' agreement is therefore also counted without it."}, {"for": ["at the two atoms of one dimer (bare Si and bare Si)"], "about": "Plane-wave PAW DFT on slabs in the DFT code, with no zero-point terms. A learned potential proposed the structures, r²SCAN+rVV10 converged them, and any other method is a single point on those. This sort of step missed our check against measurements. Against 3 measured activation energies of hydrides' and HCl's sticking on Si(001) and Ge(001), with zero-point terms added and the lowest of our mechanisms for each, r²SCAN+rVV10 was off by 0.33 eV on average (98% of their mean size), and too low in each. On the same structures the error was 0.26 eV (77%) in HSE06-D3(BJ), 0.21 eV (62%) in rev-vdW-DF2, 0.19 eV (57%) in RPBE. An apparent activation energy of sticking is only a rough measure of the saddle's energy from the gas. RPBE has no dispersion term, so can put a state that dispersion binds, as it does a large adsorbed molecule, far too high. The methods' agreement is therefore also counted without it. A value “on a cluster” is a hybrid's on the slab, corrected to the named method on a cluster that is cut from it, and so isn't independent of that hybrid's."}], "members": [{"member": "at neighbouring atoms of two dimers in one row (bare Si and bare Si)", "r²SCAN+rVV10": -0.28, "HSE06-D3(BJ)": -0.37, "rev-vdW-DF2": -0.48, "RPBE": 0.02}, {"member": "at the two atoms of one dimer (bare Si and bare Si)", "r²SCAN+rVV10": -0.22, "CCSD(T) on a cluster": -0.07, "HSE06-D3(BJ)": -0.35, "rev-vdW-DF2": -0.16, "RPBE": 0.31, "ωB97M-V on a cluster": -0.18}], "agreement": {"margin": 0.03, "all methods but RPBE and CCSD(T) on a cluster and ωB97M-V on a cluster": {"on_each_member's_sign": {"agree": 2, "disagree": 0}, "on_each_pair's_order": {"agree": 0, "disagree": 0, "too_close_to_tell": 1}}, "all methods": {"on_each_member's_sign": {"agree": 0, "disagree": 1, "too_close_to_tell": 1}, "on_each_pair's_order": {"agree": 0, "disagree": 0, "too_close_to_tell": 1}}, "HSE06-D3(BJ) against r²SCAN+rVV10": {"on_each_member's_sign": {"agree": 2, "disagree": 0}, "on_each_pair's_order": {"agree": 0, "disagree": 0, "too_close_to_tell": 1}, "mean_difference": -0.11, "mean_absolute_difference_as_percent_of_the_mean_size": 44.0, "mean_absolute_difference_in_changes_between_members_as_percent_of_their_mean_size": 66.7}, "rev-vdW-DF2 against r²SCAN+rVV10": {"on_each_member's_sign": {"agree": 2, "disagree": 0}, "on_each_pair's_order": {"agree": 1, "disagree": 0}, "mean_difference": -0.07, "mean_absolute_difference_as_percent_of_the_mean_size": 52.0, "mean_absolute_difference_in_changes_between_members_as_percent_of_their_mean_size": 433.3}, "RPBE against r²SCAN+rVV10": {"on_each_member's_sign": {"agree": 0, "disagree": 1, "too_close_to_tell": 1}, "on_each_pair's_order": {"agree": 1, "disagree": 0}, "mean_difference": 0.415, "mean_absolute_difference_as_percent_of_the_mean_size": 166.0, "mean_absolute_difference_in_changes_between_members_as_percent_of_their_mean_size": 383.3}}}, {"quantity": "the adsorption energy, in eV", "methods_and_checks": [{"for": ["at neighbouring atoms of two dimers in one row (bare Si and bare Si)"], "about": "Plane-wave PAW DFT on slabs in the DFT code, with no zero-point terms. A learned potential proposed the structures, r²SCAN+rVV10 converged them, and any other method is a single point on those. This sort of step missed our check against measurements. Against 3 measured activation energies of hydrides' and HCl's sticking on Si(001) and Ge(001), with zero-point terms added and the lowest of our mechanisms for each, r²SCAN+rVV10 was off by 0.33 eV on average (98% of their mean size), and too low in each. On the same structures the error was 0.26 eV (77%) in HSE06-D3(BJ), 0.21 eV (62%) in rev-vdW-DF2, 0.19 eV (57%) in RPBE. An apparent activation energy of sticking is only a rough measure of the saddle's energy from the gas. RPBE has no dispersion term, so can put a state that dispersion binds, as it does a large adsorbed molecule, far too high. The methods' agreement is therefore also counted without it."}, {"for": ["at the two atoms of one dimer (bare Si and bare Si)"], "about": "Plane-wave PAW DFT on slabs in the DFT code, with no zero-point terms. A learned potential proposed the structures, r²SCAN+rVV10 converged them, and any other method is a single point on those. This sort of step missed our check against measurements. Against 3 measured activation energies of hydrides' and HCl's sticking on Si(001) and Ge(001), with zero-point terms added and the lowest of our mechanisms for each, r²SCAN+rVV10 was off by 0.33 eV on average (98% of their mean size), and too low in each. On the same structures the error was 0.26 eV (77%) in HSE06-D3(BJ), 0.21 eV (62%) in rev-vdW-DF2, 0.19 eV (57%) in RPBE. An apparent activation energy of sticking is only a rough measure of the saddle's energy from the gas. RPBE has no dispersion term, so can put a state that dispersion binds, as it does a large adsorbed molecule, far too high. The methods' agreement is therefore also counted without it. A value “on a cluster” is a hybrid's on the slab, corrected to the named method on a cluster that is cut from it, and so isn't independent of that hybrid's."}], "members": [{"member": "at neighbouring atoms of two dimers in one row (bare Si and bare Si)", "r²SCAN+rVV10": -0.35, "HSE06-D3(BJ)": -0.48, "rev-vdW-DF2": -0.55, "RPBE": 0.0}, {"member": "at the two atoms of one dimer (bare Si and bare Si)", "r²SCAN+rVV10": -0.51, "CCSD(T) on a cluster": -0.45, "HSE06-D3(BJ)": -0.63, "rev-vdW-DF2": -0.48, "RPBE": -0.03, "ωB97M-V on a cluster": -0.56}], "agreement": {"margin": 0.03, "all methods but RPBE and CCSD(T) on a cluster and ωB97M-V on a cluster": {"on_each_member's_sign": {"agree": 2, "disagree": 0}, "on_each_pair's_order": {"agree": 0, "disagree": 1}}, "all methods": {"on_each_member's_sign": {"agree": 0, "disagree": 0, "too_close_to_tell": 2}, "on_each_pair's_order": {"agree": 0, "disagree": 1}}, "HSE06-D3(BJ) against r²SCAN+rVV10": {"on_each_member's_sign": {"agree": 2, "disagree": 0}, "on_each_pair's_order": {"agree": 1, "disagree": 0}, "mean_difference": -0.125, "mean_absolute_difference_as_percent_of_the_mean_size": 29.1, "mean_absolute_difference_in_changes_between_members_as_percent_of_their_mean_size": 6.3}, "rev-vdW-DF2 against r²SCAN+rVV10": {"on_each_member's_sign": {"agree": 2, "disagree": 0}, "on_each_pair's_order": {"agree": 0, "disagree": 1}, "mean_difference": -0.085, "mean_absolute_difference_as_percent_of_the_mean_size": 26.7, "mean_absolute_difference_in_changes_between_members_as_percent_of_their_mean_size": 143.8}, "RPBE against r²SCAN+rVV10": {"on_each_member's_sign": {"agree": 0, "disagree": 0, "too_close_to_tell": 2}, "on_each_pair's_order": {"agree": 0, "disagree": 0, "too_close_to_tell": 1}, "mean_difference": 0.415, "mean_absolute_difference_as_percent_of_the_mean_size": 96.5, "mean_absolute_difference_in_changes_between_members_as_percent_of_their_mean_size": 81.2}}}, {"quantity": "the reaction energy, in eV", "methods_and_checks": [{"for": ["at neighbouring atoms of two dimers in one row (bare Si and bare Si)"], "about": "Plane-wave PAW DFT on slabs in the DFT code, with no zero-point terms. A learned potential proposed the structures, r²SCAN+rVV10 converged them, and any other method is a single point on those. This sort of step missed our check against measurements. Against 3 measured activation energies of hydrides' and HCl's sticking on Si(001) and Ge(001), with zero-point terms added and the lowest of our mechanisms for each, r²SCAN+rVV10 was off by 0.33 eV on average (98% of their mean size), and too low in each. On the same structures the error was 0.26 eV (77%) in HSE06-D3(BJ), 0.21 eV (62%) in rev-vdW-DF2, 0.19 eV (57%) in RPBE. An apparent activation energy of sticking is only a rough measure of the saddle's energy from the gas. RPBE has no dispersion term, so can put a state that dispersion binds, as it does a large adsorbed molecule, far too high. The methods' agreement is therefore also counted without it."}, {"for": ["at the two atoms of one dimer (bare Si and bare Si)"], "about": "Plane-wave PAW DFT on slabs in the DFT code, with no zero-point terms. A learned potential proposed the structures, r²SCAN+rVV10 converged them, and any other method is a single point on those. This sort of step missed our check against measurements. Against 3 measured activation energies of hydrides' and HCl's sticking on Si(001) and Ge(001), with zero-point terms added and the lowest of our mechanisms for each, r²SCAN+rVV10 was off by 0.33 eV on average (98% of their mean size), and too low in each. On the same structures the error was 0.26 eV (77%) in HSE06-D3(BJ), 0.21 eV (62%) in rev-vdW-DF2, 0.19 eV (57%) in RPBE. An apparent activation energy of sticking is only a rough measure of the saddle's energy from the gas. RPBE has no dispersion term, so can put a state that dispersion binds, as it does a large adsorbed molecule, far too high. The methods' agreement is therefore also counted without it. A value “on a cluster” is a hybrid's on the slab, corrected to the named method on a cluster that is cut from it, and so isn't independent of that hybrid's."}], "members": [{"member": "at neighbouring atoms of two dimers in one row (bare Si and bare Si)", "r²SCAN+rVV10": -2.63, "HSE06-D3(BJ)": -2.77, "rev-vdW-DF2": -2.6, "RPBE": -2.09}, {"member": "at the two atoms of one dimer (bare Si and bare Si)", "r²SCAN+rVV10": -2.57, "CCSD(T) on a cluster": -2.59, "HSE06-D3(BJ)": -2.67, "rev-vdW-DF2": -2.36, "RPBE": -1.84, "ωB97M-V on a cluster": -2.65}], "agreement": {"margin": 0.03, "all methods but RPBE and CCSD(T) on a cluster and ωB97M-V on a cluster": {"on_each_member's_sign": {"agree": 2, "disagree": 0}, "on_each_pair's_order": {"agree": 1, "disagree": 0}}, "all methods": {"on_each_member's_sign": {"agree": 2, "disagree": 0}, "on_each_pair's_order": {"agree": 1, "disagree": 0}}, "HSE06-D3(BJ) against r²SCAN+rVV10": {"on_each_member's_sign": {"agree": 2, "disagree": 0}, "on_each_pair's_order": {"agree": 1, "disagree": 0}, "mean_difference": -0.12, "mean_absolute_difference_as_percent_of_the_mean_size": 4.6, "mean_absolute_difference_in_changes_between_members_as_percent_of_their_mean_size": 66.7}, "rev-vdW-DF2 against r²SCAN+rVV10": {"on_each_member's_sign": {"agree": 2, "disagree": 0}, "on_each_pair's_order": {"agree": 1, "disagree": 0}, "mean_difference": 0.12, "mean_absolute_difference_as_percent_of_the_mean_size": 4.6, "mean_absolute_difference_in_changes_between_members_as_percent_of_their_mean_size": 300.0}, "RPBE against r²SCAN+rVV10": {"on_each_member's_sign": {"agree": 2, "disagree": 0}, "on_each_pair's_order": {"agree": 1, "disagree": 0}, "mean_difference": 0.635, "mean_absolute_difference_as_percent_of_the_mean_size": 24.4, "mean_absolute_difference_in_changes_between_members_as_percent_of_their_mean_size": 316.7}}}]}